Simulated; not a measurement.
{"formula": "LiPdCl4", "space_group": "P-1", "property": "orbital make-up of the electronic states", "method": {"name": "r²SCAN+rVV10, with Löwdin's projections of the states", "program": "our DFT code", "known_error": "In our tests on 61 crystals, our DFT code and VASP agreed within 0.05 eV on a centre and 1 point on a share nine times in ten, but another choice of orbitals often changes a share by 10 to 60% of itself, and typically moves a centre by 0.1 eV, or by 0.3 for an early metal's d and 0.7 for a metal's p."}, "notes": ["Our DFT code projects the states on free atoms' orbitals, made orthogonal by Löwdin's method, and our own script averages over energy, so counts and shares are approximate.", "A shell's centre is the mean energy of the middle 80% of its filled states, over all its element's atoms, and its marks are the means around their 10% and 90% points. Its count includes its share of the bonds, so a formally empty shell has one too.", "Energies are from the valence-band top, and states are counted down to −12 eV, or −17 for Cl 3p. A shell may have gaps between its marks, so its centre is a mean and needn't be a level. Weight in a distant band can pull a mark far out, and the centre too.", "The shares of the highest filled and the lowest empty state are means over any states that are degenerate with them. Those within 0.3 eV can differ, since a flatter band nearby can outweigh that state.", "The rest of the states lies in shells that aren't named, such as most elements' outer s, or in no orbital, as between the atoms. Most metals' empty p shells aren't projected on, so their neighbours' counts and shares take in part of that weight.", "The remaining notes are on the crystal's structure and ground state.", "Without a U, the gap in r²SCAN+rVV10 of a compound with moments on an open d shell can be several times too narrow.", "r²SCAN+rVV10 can choose the wrong magnetic order, or give one to a crystal that really has none."], "values": {"filled_shells": {"Pd 4d": {"electrons_per_atom": 8.4, "centre_eV": -3.21, "lower_mark_eV": -5.0, "upper_mark_eV": -0.9}, "Cl 3p": {"electrons_per_atom": 5.4, "centre_eV": -2.56, "lower_mark_eV": -4.7, "upper_mark_eV": -0.9}}, "shares_within_0.3_eV_of_the_valence_band_top_percent": {"Cl 3p": 62, "Pd 4d": 35, "the rest": 3}, "shares_within_0.3_eV_of_the_conduction_band_bottom_percent": {"Cl 3p": 51, "Pd 4d": 45, "the rest": 4}, "shares_of_the_highest_filled_state_percent": {"Cl 3p": 64, "Pd 4d": 34, "the rest": 2}, "shares_of_the_lowest_empty_state_percent": {"Cl 3p": 52, "Pd 4d": 43, "the rest": 4}}, "structure": {"cell": {"a": 3.619, "b": 6.125, "c": 5.963, "alpha": 101.05, "beta": 104.42, "gamma": 91.13}, "sites": [["Li", "1a", 0, 0, 0], ["Pd", "1e", 0.5, 0.5, 0], ["Cl", "2i", 0.1375, 0.387, 0.2424], ["Cl", "2i", 0.3982, 0.1435, 0.7648]], "relaxed_in": "r²SCAN+rVV10", "starting_structure": "a calculated one from the Alexandria database"}, "ground_state": {"method": "r²SCAN+rVV10", "program": "our DFT code", "energy_above_hull_meV_per_atom": 20, "magnetic_order": "antiferromagnetic"}, "run_times": {"this_property": ["Our DFT code, r²SCAN+rVV10 single point with density of states (24 atoms, 75 k-points, 450-point k-mesh for the density of states, spin-polarised): 2.6 min on 16 vCPUs (Intel Xeon)."]}}